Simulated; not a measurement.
{"formula": "BaIrSi2", "space_group": "R-3m", "property": "optical response and colour of a metal", "method": {"name": "r²SCAN", "program": "dft", "known_error": "In our tests on 21 metals, its reflectance near 633 nm missed the measured one by 4 percentage points in the median, but by 19 to 28 in copper, TiN and AuAl₂, and in an earlier test by 38 in VN."}, "notes": ["The spectrum is that of independent particles, without local fields or spin–orbit coupling. The free electrons' damping isn't calculated, but taken as 0.1 eV. The transitions between bands are smeared by 0.1 eV, and their lifetimes, which would smooth peaks and dips, are left out.", "A reflectance is a flat surface's at normal incidence, and the colour is that of its mirror reflection in daylight. They and ε are means over polarisations. The film is free-standing and has that mean ε, and the sunlight is AM1.5G. The sphere is far smaller than the wavelength, and a value for a range is a mean over photon energy. The dip is the lowest clear local minimum from 390 to 750 nm, and its place is only rough.", "The lowest plasmon is taken as the first energy at which ε₁ rises through zero with an ε₂ under 2, or under 5 if that zero is sharp. The strongest peak of energy loss can lie far higher. Over 8 eV ε₁ often grazes zero, so the plasmon can be many eV wide, and another zero could have counted. Its energy hasn't been tested against measurement."], "structure": {"cell": {"a": 4.1, "c": 17.939}, "sites": [["Ba", "3a", 0, 0, 0], ["Ir", "3b", 0, 0, 0.5], ["Si", "6c", 0, 0, 0.2022]], "relaxed_in": "r²SCAN", "starting_structure": "a calculated one from the Alexandria database"}, "values": {"unscreened_plasma_energy_of_free_electrons_eV": 4.41, "least_unscreened_plasma_energy_over_polarisations_eV": 3.05, "polarisation_of_plasmon_and_onset": "across c", "lowest_plasmon_eV": 12.95, "interband_onset_eV": null, "reflectance_percent": {"450 nm": 28, "550 nm": 42, "633 nm": 46, "650 nm": 47}, "permittivity_at_633_nm": {"ε1": -3.9, "ε2": 7.3}, "dip_in_reflectance": {"wavelength_nm": 430, "reflectance_percent": 27}, "interband_ε2": {"0.5 eV": 46, "0.75 eV": 33, "1 eV": 30, "1.25 eV": 20, "1.5 eV": 11, "2 eV": 6.8, "3 eV": 6.0, "5 eV": 6.0}, "plasmonic_quality_−ε1/ε2_at_633_nm": 0.53, "colour_CIELAB": {"L*": 70, "a*": -1, "b*": 16, "C*": 16}, "sunlight_absorbed_by_an_opaque_piece_percent": 47, "daylight_through_a_10_nm_film_percent": 56, "width_of_hyperbolic_range_eV": 0.0, "absorption_of_a_small_sphere_in_water_um2_per_um3": {"400 to 700 nm": 24, "700 to 1350 nm": 9.3}, "mean_interband_ε2_from_800_to_2500_nm": 27}, "ground_state": {"method": "r²SCAN", "program": "dft", "energy_above_hull_meV_per_atom": 71, "magnetic_order": "none"}, "notes_on_the_results": {"notes": ["The free electrons' plasma energy is 4.41 eV (4.9 across c and 3.0 along c). The plasmon is given for light polarised across c, where the crystal conducts best. That polarisation's ε₁ first rises through zero at 2.63 eV, but with an ε₂ of 5.5 that is too damped to count as a plasmon. The lowest zero that is sharp, or has little loss, is the plasmon at 12.95 eV.", "Up to 8 eV, the mean ε₂ of the transitions between bands has local peaks of 7.3 at 3.4 eV and 8.5 at 6.6 eV. For light polarised across c, the ε₂ of the transitions between bands is already over 1 at 0.3 eV, the lowest energy that is looked at, so no onset is given. A clear window, in which it stays under 1 just above the plasmon, is looked for only where the plasmon lies under 5 eV.", "At 633 nm, by axis, ε is −7.0 + 9.5i across c and 2.4 + 2.9i along c. Depending on the polarisation, it reflects 61% across c and 15% along c, a contrast of 46 points.", "Between 0.5 and 5 eV, a small sphere of it in water absorbs with its most prominent peak at 2.44 eV, where its cross-section for each volume is 32 μm² per μm³ and ε is −2.2 + 5.6i for the polarisation that absorbs most. The sphere's plasmon needs ε₁ near −3.5 and a small ε₂.", "From 6.97 eV to 8 eV, the highest that is looked at, ε₁ is negative for one polarisation and positive for another, and that is the widest of several such stretches. But to count as hyperbolic it has to be larger in size than ε₂ in both, and no such range is 0.05 eV wide. Within that stretch it comes nearest at 7.99 eV, where ε is −2.6 + 7.0i across c and 2.2 + 5.5i along c.", "The remaining notes are on the crystal's structure and ground state.", "Another structure of this formula, one from OQMD in space group C222_1, lies 45 meV per atom below the crystal."]}, "run_times": {"this_property": ["r²SCAN single point with independent-particle optics (4 atoms, 864 k-points, 54 bands, k·p interpolation between the k-points): 24 s on 4 vCPUs (Intel Xeon)."]}}